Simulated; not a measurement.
{"formula": "VB4O7", "space_group": "Cmcm", "property": "magnetic ordering temperature, exchange couplings and magnons", "method": {"name": "r²SCAN+U (U = 1 eV on V) fit to collinear orders' energies, with a classical Monte Carlo", "program": "The DFT code and UppASD 6.0.2", "known_error": "On oxides and fluorides with a U it was mostly too low, and came within a quarter of the measured ordering temperature for 7 of 9 in our first test but only 1 of 11 in a second, where it gave 0.1 to 2 times the measured one, and it was far too high for a ferromagnetic iodide."}, "notes": ["These values belong to the calculated collinear order, which may well not be the real one, and another order would have others.", "The couplings are from the energies of collinear orders, with the relaxed crystal held. 15 runs were made, in cells of up to 48 atoms. The k-meshes have 24 to 75 points.", "The model leaves out anisotropy, which can hold a collinear order against a small gain.", "The Curie–Weiss temperature is much rougher than an ordering temperature, and can have the wrong sign where couplings compete.", "A coupling's neighbours are the number of such pairs that an atom of its first site has, on average.", "With the same couplings, quantum spins S would have mean-field and Curie–Weiss temperatures (S + 1)/S times as large as these classical ones.", "With a U the couplings and magnons may still be too strong. Classical spins order too low, which can hide that in the temperature.", "The remaining notes are on the crystal's structure and ground state.", "In our tests on oxides, the gap in r²SCAN with a U missed measured ones by 0.5 eV on average, and was about as often too wide as too narrow.", "r²SCAN+U can choose the wrong magnetic order, or give one to a crystal that really has none."], "caution": "Some of these results are doubtful; see the notes after them.", "values": {"neel_temperature_K": null, "mean_field_temperature_K": null, "curie_weiss_temperature_K": -27, "model_keeps_the_order": false, "magnon_bandwidth_meV": null, "mean_spins_with_what_they_induce_μB": {"V": 3.0}, "chief_couplings": [{"pair": "V–V", "distance_Å": 4.05, "neighbours": 2, "spins": "half opposed", "J_meV": -0.4}, {"pair": "V–V", "distance_Å": 4.26, "neighbours": 2, "spins": "half opposed", "J_meV": -1.46}, {"pair": "V–V", "distance_Å": 5.27, "neighbours": 2, "spins": "opposed", "J_meV": -1.52}, {"pair": "V–V", "distance_Å": 6.09, "neighbours": 4, "spins": "half opposed", "J_meV": -0.03}, {"pair": "V–V", "distance_Å": 6.36, "neighbours": 4, "spins": "parallel", "J_meV": 0.02}, {"pair": "V–V", "distance_Å": 6.43, "neighbours": 2, "spins": "parallel", "J_meV": -0.01}]}, "structure": {"cell": {"a": 10.969, "b": 6.434, "c": 5.266}, "sites": [["V", "4c", 0, 0.2393, 0.25], ["B", "8e", 0.2056, 0, 0], ["B", "8g", 0.1174, 0.6906, 0.25], ["O", "4c", 0, 0.5801, 0.25], ["O", "8g", 0.2193, 0.5249, 0.25], ["O", "16h", 0.131, 0.1824, 0.5269]], "relaxed_in": "r²SCAN+U (U = 1 eV on V)", "starting_structure": "a calculated one from the Alexandria database"}, "ground_state": {"method": "r²SCAN+U", "program": "dft", "energy_above_hull_meV_per_atom": 45, "magnetic_order": "antiferromagnetic"}, "notes_on_the_results": {"notes": ["They are fitted to E = −Σ J e·e over pairs of unit vectors, so a positive J favours parallel spins. There are 6 couplings, out to 6.4 Å, which take in those of longer bonds. The fit misses the energies by 0.00 meV per spin, where those energies span 5.0 meV per spin.", "All of one atom's couplings add up to: V +3.09 meV. In such a sum each counts as positive where it favours this order. In the model, parallel spins lie 5.0 meV per spin above this order, with the structure held.", "Cooled in UppASD, the model ends in a spiral or canted state, 0.31 meV per spin below this order. That gain is 16.5% of the cooled state's energy. In that state the V–V pairs at 4.26 Å that are parallel in this order have a mean cosine of −0.31, and the V–V pairs at 4.26 Å that are opposed in this order have a mean cosine of −0.31.", "In a classical Monte Carlo (UppASD) the cooled state orders at 4.6 K, against 14 K in mean field. Since that state isn't the collinear order that was calculated, neither of its temperatures is given as a value. In one direction its order has next to no stiffness, since its layers or chains are hardly coupled or since couplings cancel, and a lone layer or chain of such spins never quite orders. So the Monte Carlo's figure is only an estimate: the temperature at which the order spreads across the finite sample that was simulated, or across one of its layers. Whether and where the real crystal orders would depend on its anisotropy and on quantum fluctuations, which are left out."]}, "run_times": {"this_property": ["r²SCAN+U single point, 13 runs (48 atoms, spin-polarised): from 10 s (24 k-points) to 28 s (32 k-points) on 16 vCPUs, summing to 2.9 min.", "r²SCAN+U single point, 2 runs (24 atoms, 75 k-points, spin-polarised): 17 to 25 s each on 4 vCPUs (AMD EPYC).", "UppASD, classical Heisenberg Monte Carlo temperature scan with the model's ground state (4 spins and 32 couplings per cell, supercells of some thousands of spins): 30 s on 16 vCPUs (AMD EPYC).", "Together these used 58 vCPU-minutes."]}}